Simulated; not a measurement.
{"formula": "Ca2La3", "space_group": "R-3m", "property": "orbital make-up of the electronic states", "method": {"name": "r²SCAN, with Löwdin's projections of the states", "program": "our DFT code", "known_error": "In our tests on 61 crystals, our DFT code and VASP agreed within 0.05 eV on a centre and 1 point on a share nine times in ten, but another choice of orbitals often changes a share by 10 to 60% of itself, and typically moves a centre by 0.1 eV, or by 0.3 for an early metal's d and 0.7 for a metal's p."}, "notes": ["Our DFT code projects the states on free atoms' orbitals, made orthogonal by Löwdin's method, and our own script averages over energy, so counts and shares are approximate.", "The remaining notes are on the crystal's structure and ground state.", "r²SCAN can give a metal moments that are too large, or that the real one lacks, and can choose the wrong order."], "caution": "The crystal's structure or ground state is in some doubt; see the notes after the results.", "structure": {"cell": {"a": 3.822, "c": 47.728}, "sites": [["Ca", "6c", 0, 0, 0.2015], ["La", "3a", 0, 0, 0], ["La", "6c", 0, 0, 0.3975]], "relaxed_in": "r²SCAN", "starting_structure": "a calculated one from the Alexandria database"}, "values": {"filled_shells": null, "shares_at_the_fermi_level_percent": null}, "ground_state": {"method": "r²SCAN", "program": "our DFT code", "energy_above_hull_meV_per_atom": 19, "magnetic_order": "ferromagnetic", "kind_of_order_is_decided_in_this_method": false}, "notes_on_the_results": {"notes": ["A run for this analysis departs from the ground state's: a moment differs by 0.42 μB. So one of the two isn't converged, or they are in different states. For that reason its figures, which follow, don't count as the crystal's values. Filled states per atom, of the shells that this analysis covers, with their centre, and in brackets their mean energies around the 10% and the 90% mark: La 5d, 2.3 electrons at −0.77 eV (−1.49 to −0.13); La 4f, 0.1 electrons at −0.47 eV (−1.12 to −0.05). Energies are from the Fermi level, and states are counted down to −12 eV, or −17 for La 5d. A shell may have gaps between its marks, and a little weight in a distant band can pull either one far out. The d shell of La is wide enough to take in part of its neighbours' states, so its count can be too high. The f shell of La is empty in the free atom, so what is counted in it is mixed in from other states, and depends much on the projection.", "A run for this analysis departs from the ground state's: a moment differs by 0.42 μB. So one of the two isn't converged, or they are in different states. For that reason its figures, which follow, don't count as the crystal's values. States at the Fermi level, per eV and per atom of each element: Ca 3d 0.543, La 5d 1.048 and La 4f 0.090. So the states there are 20% Ca 3d, 59% La 5d, 5% La 4f and 16% in other orbitals. The d shells of Ca and La are wide enough to take in part of their neighbours' states, so their shares can be too high. The f shell of La is empty in the free atom, so its share depends much on the projection. All the states, of both spins, per eV and atom: 1.065 at the Fermi level. Below it they average 1.617 over 0.3 eV and 1.325 over 1.5 eV, and above it 1.364 and 1.726. Averaged over about 0.1 eV, the curve that gives those means has 1.674 at its own Fermi level, so the figures at the Fermi level depend much on how the states are smeared and sampled. Within 1.5 eV of the Fermi level, and averaged over about 0.1 eV, that density is highest (2.19) at the upper end of that range. It is lowest (0.96) at the lower end of that range.", "The remaining notes are on the crystal's structure and ground state.", "The magnetic order is undecided, since the lowest states are too close to rank with confidence.", "The magnetic order is in doubt, since the runs that ranked the orders may have filled the orbitals differently."]}, "run_times": {"this_property": ["Our DFT code, r²SCAN single point with density of states, 8 runs (5 atoms, 20×20×20 k-mesh for the density of states, spin-polarised): from 2.6 min (11×11×11 k-mesh) to 6.5 min (16×16×16 k-mesh) on 16 vCPUs, summing to 32 min.", "Of these, the runs added for the analysis of the shells (methods run: r²SCAN) used 4.2 vCPU-hours.", "Of these, the runs added for the analysis of the Fermi level (methods run: r²SCAN) used 4.3 vCPU-hours.", "A calculation may also rest on runs that weren't added for it."]}}